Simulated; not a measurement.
{"series": "One O atom in each repeat of the asymmetric 53° boundary (12 -10 -2 3)/(-4 -6 10 13) of Ru (hcp)", "what_changes": "its site, of which the three lowest are chosen and the rest sampled", "about": "These values are gathered from the members' own records, and the series may have further members that aren't given here. A pair of members is compared in the methods that have both. The methods disagree on it if two put it in opposite orders, each by more than any stated margin, and it's otherwise too close to tell if one is within that margin. Signs are counted likewise. A percentage is null where the mean size is within the margin. Agreement between methods doesn't show that they're right.", "quantities": [{"quantity": "the added specific resistance at 300 K, in fΩ m²", "methods_and_checks": ["Plane-wave DFT, of one flat boundary in a small repeat, which r²SCAN relaxed from learned potentials' proposals. Clean, it has about 0.79 fΩ m² in r²SCAN. A resistance is from the Landauer transmission, and leaves out the perfect crystals' ballistic one. We found no usable measurement of what a known amount of an impurity adds to a boundary's resistance. On elemental metals' clean boundaries this method missed its lab check, as in earlier studies, since real polycrystals resisted up to several times as much. These energies haven't been compared with measurements."], "members": [{"member": "number 1 of a learned potential's 161 sites", "r²SCAN": 0.038, "PBEsol": 0.038, "LAK": 0.039}, {"member": "number 2 of a learned potential's 161 sites", "r²SCAN": 0.015, "PBEsol": 0.013, "LAK": 0.017}, {"member": "number 3 of a learned potential's 161 sites", "r²SCAN": 0.008, "PBEsol": 0.006, "LAK": 0.009}, {"member": "number 12 of a learned potential's 161 sites", "note": "The guest moved by 1.4 Å from the potential's site, and may now be at another of this series.", "r²SCAN": 0.015, "PBEsol": 0.013, "LAK": 0.017}, {"member": "number 30 of a learned potential's 161 sites", "r²SCAN": 0.028, "PBEsol": 0.028, "LAK": 0.028}, {"member": "number 47 of a learned potential's 161 sites", "r²SCAN": 0.05, "PBEsol": 0.051, "LAK": 0.05}, {"member": "number 65 of a learned potential's 161 sites", "r²SCAN": 0.069, "PBEsol": 0.07, "LAK": 0.069}, {"member": "number 83 of a learned potential's 161 sites", "r²SCAN": 0.034, "PBEsol": 0.034, "LAK": 0.035}, {"member": "number 100 of a learned potential's 161 sites", "r²SCAN": 0.068, "PBEsol": 0.068, "LAK": 0.067}, {"member": "number 118 of a learned potential's 161 sites", "r²SCAN": 0.058, "PBEsol": 0.057, "LAK": 0.061}, {"member": "number 135 of a learned potential's 161 sites", "note": "Atoms in the middle between the two boundaries lie up to 0.2 Å from the crystal's sites, so the junction is strained where it meets the perfect crystals, and a longer cell may give other values.", "r²SCAN": 0.067, "PBEsol": 0.068, "LAK": 0.067}, {"member": "number 153 of a learned potential's 161 sites", "r²SCAN": 0.054, "PBEsol": 0.054, "LAK": 0.056}], "agreement": {"margin": 0.01, "all methods": {"on_each_member's_sign": {"agree": 11, "disagree": 0, "too_close_to_tell": 1}, "on_each_pair's_order": {"agree": 51, "disagree": 0, "too_close_to_tell": 15}}, "PBEsol against r²SCAN": {"on_each_member's_sign": {"agree": 11, "disagree": 0, "too_close_to_tell": 1}, "on_each_pair's_order": {"agree": 52, "disagree": 0, "too_close_to_tell": 14}, "mean_difference": -0.000333, "mean_absolute_difference_as_percent_of_the_mean_size": 2.0, "mean_absolute_difference_in_changes_between_members_as_percent_of_their_mean_size": 5.0}, "LAK against r²SCAN": {"on_each_member's_sign": {"agree": 11, "disagree": 0, "too_close_to_tell": 1}, "on_each_pair's_order": {"agree": 51, "disagree": 0, "too_close_to_tell": 15}, "mean_difference": 0.000917, "mean_absolute_difference_as_percent_of_the_mean_size": 2.6, "mean_absolute_difference_in_changes_between_members_as_percent_of_their_mean_size": 5.1}}}, {"quantity": "the segregation energy from the bulk, in eV for each guest, which favours the boundary if negative", "methods_and_checks": ["Plane-wave DFT, of one flat boundary in a small repeat, which r²SCAN relaxed from learned potentials' proposals. Clean, it has about 0.79 fΩ m² in r²SCAN. A resistance is from the Landauer transmission, and leaves out the perfect crystals' ballistic one. We found no usable measurement of what a known amount of an impurity adds to a boundary's resistance. On elemental metals' clean boundaries this method missed its lab check, as in earlier studies, since real polycrystals resisted up to several times as much. These energies haven't been compared with measurements."], "members": [{"member": "number 1 of a learned potential's 161 sites", "r²SCAN": -2.54, "PBEsol": -2.66, "RPBE": -2.38}, {"member": "number 2 of a learned potential's 161 sites", "r²SCAN": -2.5, "PBEsol": -2.64, "RPBE": -2.37}, {"member": "number 3 of a learned potential's 161 sites", "r²SCAN": -2.41, "PBEsol": -2.49, "RPBE": -2.24}, {"member": "number 12 of a learned potential's 161 sites", "note": "The guest moved by 1.4 Å from the potential's site, and may now be at another of this series.", "r²SCAN": -2.5, "PBEsol": -2.64, "RPBE": -2.37}, {"member": "number 30 of a learned potential's 161 sites", "r²SCAN": -1.75, "PBEsol": -1.8, "RPBE": -1.65}, {"member": "number 47 of a learned potential's 161 sites", "r²SCAN": -1.31, "PBEsol": -1.34, "RPBE": -1.2}, {"member": "number 65 of a learned potential's 161 sites", "r²SCAN": -1.17, "PBEsol": -1.11, "RPBE": -1.07}, {"member": "number 83 of a learned potential's 161 sites", "r²SCAN": -0.94, "PBEsol": -1.02, "RPBE": -0.89}, {"member": "number 100 of a learned potential's 161 sites", "r²SCAN": -0.75, "PBEsol": -0.76, "RPBE": -0.71}, {"member": "number 118 of a learned potential's 161 sites", "r²SCAN": -0.37, "PBEsol": -0.45, "RPBE": -0.35}, {"member": "number 135 of a learned potential's 161 sites", "note": "Atoms in the middle between the two boundaries lie up to 0.2 Å from the crystal's sites, so the junction is strained where it meets the perfect crystals, and a longer cell may give other values.", "r²SCAN": -0.12, "PBEsol": -0.12, "RPBE": -0.1}, {"member": "number 153 of a learned potential's 161 sites", "r²SCAN": 0.41, "PBEsol": 0.39, "RPBE": 0.42}], "agreement": {"margin": 0.1, "all methods": {"on_each_member's_sign": {"agree": 11, "disagree": 0, "too_close_to_tell": 1}, "on_each_pair's_order": {"agree": 60, "disagree": 0, "too_close_to_tell": 6}}, "PBEsol against r²SCAN": {"on_each_member's_sign": {"agree": 12, "disagree": 0}, "on_each_pair's_order": {"agree": 60, "disagree": 0, "too_close_to_tell": 6}, "mean_difference": -0.0575, "mean_absolute_difference_as_percent_of_the_mean_size": 4.8, "mean_absolute_difference_in_changes_between_members_as_percent_of_their_mean_size": 5.9}, "RPBE against r²SCAN": {"on_each_member's_sign": {"agree": 11, "disagree": 0, "too_close_to_tell": 1}, "on_each_pair's_order": {"agree": 61, "disagree": 0, "too_close_to_tell": 5}, "mean_difference": 0.0867, "mean_absolute_difference_as_percent_of_the_mean_size": 6.2, "mean_absolute_difference_in_changes_between_members_as_percent_of_their_mean_size": 5.5}}}]}